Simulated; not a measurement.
{"formula": "Rb3EuF7", "space_group": "Cm", "property": "relaxed structure and formation energy", "method": {"name": "r²SCAN", "program": "dft", "known_error": "On oxides and halides in our tests, it missed measured formation enthalpies by 0.07 eV per atom and volumes by 1% on average. Its competing phases and elements may have used any of our builds. Put on one zero, their energies agreed within 0.13 meV per atom in nine of ten, but about one magnetic run in fifty ended in another state."}, "notes": ["A learned potential took the relaxation's first steps, and DFT finished it. No distortion of lower symmetry was looked for, except any that an order of spins or orbitals brings, so the crystal may be unstable against one.", "The hull is built from a list of measured and predicted phases of these elements, in the same method. Most of those were relaxed by a learned potential and then loosely by DFT, which in a few left the potential's cell as it was.", "A label such as Rb1 counts that element's sites, in the structure's order.", "The formation energy is relative to bcc Rb, distorted bcc Eu (antiferromagnetic in r²SCAN) and F₂ molecules.", "Our list of phases has no other structure of this formula, so none was compared.", "r²SCAN puts Eu's filled 4f levels too high, which narrows the gap of a compound of divalent Eu or closes it, and its volume can be 5% too small. It also binds trivalent Eu too weakly, by about 0.6 eV for each Eu atom beyond its usual error, in our test against measurement.", "Beside the open 4f shell of trivalent Ce, Eu or Yb, the gap in r²SCAN usually opens at the 4f levels, and was 4 to 8 times too narrow in our tests on five oxides.", "r²SCAN can choose the wrong magnetic order, or give one to a crystal that really has none."], "caution": "Some of these results are doubtful; see the notes after them.", "values": {"formation_energy_eV_per_atom": -3.082, "energy_above_hull_meV_per_atom": 19, "cohesive_energy_eV_per_atom": 4.04, "band_gap_eV": 0.3, "gap_is_direct": false, "least_direct_gap_eV": 0.33, "density_g_per_cm3": 3.89, "volume_Å3_per_atom": 21.02, "magnetic_order": "ferromagnetic", "kind_of_order_is_decided_in_this_method": false, "net_moment_μB_per_formula_unit": 5.0, "dimensions_of_bonding": 3, "is_polar": true, "nearest_neighbours_Å": {"Eu–F": 2.18, "Rb–F": 2.72}, "neighbours": {"Rb1": "7 F at 2.73 to 3.02 Å", "Rb2": "7 F at 2.72 to 2.95 Å", "Eu": "7 F at 2.18 to 2.27 Å", "F1, F2, F3, F4 and F5": "1 Eu at 2.18 to 2.27 Å and 3 Rb at 2.72 to 3.02 Å"}, "lowest_mixture_of_other_formulas": [{"formula": "Rb2EuF5", "space_group": "Pnma", "share_of_atoms": 0.727, "formation_energy_eV_per_atom": -3.5, "structure_is_from": "Alexandria"}, {"formula": "RbF2", "space_group": "I4/mmm", "share_of_atoms": 0.273, "formation_energy_eV_per_atom": -2.038, "structure_is_from": "Alexandria"}], "energy_above_that_mixture_meV_per_atom": 19}, "structure": {"cell": {"a": 9.049, "b": 8.501, "c": 7.362, "beta": 125.25}, "sites": [["Rb", "2a", 0, 0, 0], ["Rb", "4b", -0.0027, 0.2645, 0.5146], ["Eu", "2a", 0.4564, 0, -0.0174], ["F", "2a", 0.1486, 0, 0.7643], ["F", "2a", 0.3663, 0, 0.2088], ["F", "2a", 0.637, 0, 0.872], ["F", "4b", 0.1201, 0.3175, 0.2262], ["F", "4b", 0.3657, 0.2093, 0.7708]], "relaxed_in": "r²SCAN", "before_relaxation": {"source": "a guess, made by putting other elements into a known structure and scaling its cell", "space_group": "Cm", "cell": {"a": 9.112, "b": 8.893, "c": 7.625, "beta": 125.93}, "sites": [["Rb", "2a", 0, 0, 0], ["Rb", "4b", 0.0067, 0.2722, 0.5508], ["Eu", "2a", 0.4602, 0, 0.0122], ["F", "2a", 0.1074, 0, 0.741], ["F", "2a", 0.3578, 0, 0.2679], ["F", "2a", 0.6649, 0, 0.881], ["F", "4b", 0.1458, 0.2905, 0.2815], ["F", "4b", 0.3691, 0.2395, 0.7831]]}}, "notes_on_the_results": {"notes": ["The lowest orders that were compared lie within 1 meV per magnetic atom of each other, so in this method the crystal would order only below about 10 K, if at all, unless other pairs of spins couple more strongly.", "The crystal's relaxation moved far from the starting structure.", "Without a learned potential's first steps, DFT ends in a similar structure, which isn't clearly lower.", "Its Eu has a moment of about 6 μB, which marks it as trivalent, or nearly so. The real trivalent ion has no moment in its ground state, since its orbital moment, which is left out here, cancels its spin. r²SCAN also puts its one empty majority-spin 4f level at or just above the Fermi level, which closes any real gap or makes it far too narrow.", "The magnetic order is undecided, since the lowest states are too close to rank with confidence.", "The band gap is indirect, from Γ to the zone-boundary point k = (0, 1, 0). Both edges of the gap belong to the majority spin. The least direct gap within one spin lies at a point near k = (0, 0.44, 0). Here k is in the reciprocal axes of the conventional cell."]}, "run_times": {"relaxation_and_ground_state": ["The learned potential PET-OMat, first guess at the structure, which DFT may not use (11 atoms): 9 s on 4 vCPUs (Intel Xeon).", "r²SCAN single point, 10 runs (11 atoms, spin-polarised): from 22 s (36 k-points) to 39 s (96 k-points, light settings) on 4 vCPUs (Intel Xeon), summing to 5.7 min.", "r²SCAN single point, 19 runs (spin-polarised): from 13 s (22 atoms, 50 k-points, light settings) to 42 s (22 atoms, 100 k-points) on 16 vCPUs (Intel Xeon), summing to 8.0 min.", "r²SCAN relaxation, 3 runs (11 atoms, spin-polarised): from 17 s (80 k-points, 2 steps) to 45 s (60 k-points, 7 steps) on 16 vCPUs (Intel Xeon), summing to 83 s.", "r²SCAN single point with band energies, 2 runs (11 atoms, 180 k-points, spin-polarised): 28 s (bands at 23 k-points) and 74 s (bands at 195 k-points) on 16 vCPUs (Intel Xeon).", "Together these used 3.4 vCPU-hours."]}}